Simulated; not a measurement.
{"formula": "Cs(H2SeO3)(HSeO3)", "space_group": "P1", "property": "relaxed structure and formation energy", "method": {"name": "r²SCAN", "program": "dft", "known_error": "On oxides and halides in our tests, it missed measured formation enthalpies by 0.07 eV per atom and volumes by 1% on average. Its competing phases and elements may have used any of our builds. Put on one zero, their energies agreed within 0.13 meV per atom in nine of ten, but about one magnetic run in fifty ended in another state."}, "notes": ["A learned potential took the relaxation's first steps, and DFT finished it. No distortion of lower symmetry was looked for, except any that an order of spins or orbitals brings, so the crystal may be unstable against one.", "The hull is built from a list of measured and predicted phases of these elements, in the same method. Most of those were relaxed by a learned potential and then loosely by DFT, which in a few left the potential's cell as it was.", "The formation energy leaves out zero-point energy, which matters with so much hydrogen.", "A label such as Cs1 counts that element's sites, in the structure's order.", "The formation energy is relative to bcc Cs, H₂ molecules, trigonal Se and O₂ molecules.", "Our list of phases has no other structure of this formula, so none was compared.", "The gap in r²SCAN is typically 20 to 30% too narrow, by our tests."], "structure": {"cell": {"a": 5.893, "b": 6.561, "c": 9.268, "alpha": 92, "beta": 105.68, "gamma": 91.87}, "sites": [["Cs", "1a", 0, 0, 0], ["Cs", "1a", 0.2314, 0.5229, 0.3287], ["H", "1a", 0.3453, 0.0553, 0.4095], ["H", "1a", 0.5707, 0.7785, 0.6685], ["H", "1a", 0.5849, 0.2788, 0.1363], ["H", "1a", 0.6539, 0.7722, 0.2026], ["H", "1a", 0.6355, 0.2954, 0.6484], ["H", "1a", 0.8965, 0.4723, 0.928], ["Se", "1a", 0.3104, 0.031, 0.6976], ["Se", "1a", 0.514, 0.516, 0.9473], ["Se", "1a", 0.728, 0.0353, 0.3848], ["Se", "1a", 0.9425, 0.5282, 0.6464], ["O", "1a", 0.0367, 0.4217, 0.8137], ["O", "1a", 0.2085, 0.1118, 0.5226], ["O", "1a", 0.3949, 0.7798, 0.6563], ["O", "1a", 0.4145, 0.024, 0.321], ["O", "1a", 0.4409, 0.3285, 0.0613], ["O", "1a", 0.4765, 0.7283, 0.0384], ["O", "1a", 0.5743, 0.152, 0.7636], ["O", "1a", 0.6699, 0.385, 0.5686], ["O", "1a", 0.7643, 0.7914, 0.3073], ["O", "1a", 0.7894, 0.1886, 0.2616], ["O", "1a", 0.826, 0.5047, 0.0157], ["O", "1a", 0.8452, 0.7538, 0.686]], "relaxed_in": "r²SCAN", "before_relaxation": {"source": "a calculated one from the Materials Project", "space_group": "P1", "cell": {"a": 5.957, "b": 6.731, "c": 9.522, "alpha": 92.15, "beta": 105.61, "gamma": 91.49}, "sites": [["Cs", "1a", 0, 0, 0], ["Cs", "1a", 0.2269, 0.524, 0.3335], ["H", "1a", 0.3315, 0.0568, 0.4137], ["H", "1a", 0.567, 0.7727, 0.6667], ["H", "1a", 0.5876, 0.2826, 0.1437], ["H", "1a", 0.6414, 0.7749, 0.1965], ["H", "1a", 0.6451, 0.2872, 0.6491], ["H", "1a", 0.9011, 0.4709, 0.9255], ["Se", "1a", 0.3095, 0.0265, 0.6954], ["Se", "1a", 0.517, 0.5139, 0.9514], ["Se", "1a", 0.7136, 0.0327, 0.3807], ["Se", "1a", 0.9482, 0.5261, 0.6499], ["O", "1a", 0.0447, 0.4283, 0.8179], ["O", "1a", 0.2045, 0.1094, 0.5234], ["O", "1a", 0.3902, 0.7755, 0.6527], ["O", "1a", 0.3989, 0.0272, 0.3231], ["O", "1a", 0.4444, 0.3374, 0.0695], ["O", "1a", 0.4797, 0.73, 0.036], ["O", "1a", 0.5748, 0.1444, 0.7622], ["O", "1a", 0.6835, 0.3727, 0.5711], ["O", "1a", 0.7482, 0.792, 0.3016], ["O", "1a", 0.7763, 0.1868, 0.2609], ["O", "1a", 0.8313, 0.5008, 0.0138], ["O", "1a", 0.8386, 0.7474, 0.6829]]}}, "values": {"formation_energy_eV_per_atom": -1.102, "energy_above_hull_meV_per_atom": 0, "cohesive_energy_eV_per_atom": 3.58, "band_gap_eV": 4.68, "gap_is_direct": true, "least_direct_gap_eV": 4.68, "density_g_per_cm3": 3.76, "volume_Å3_per_atom": 14.35, "magnetic_order": "none", "dimensions_of_bonding": 3, "is_polar": true, "nearest_neighbours_Å": {"H–O": 1.01, "Se–O": 1.65, "Cs–O": 3.07}, "neighbours": {"Cs1 and Cs2": "11 O at 3.07 to 3.77 Å and 1 Se at 3.75 to 3.78 Å [more Se from 4.13 Å]", "H1, H2, H3, H4, H5 and H6": "1 O at 1.01 to 1.03 Å, facing 1 O at 1.53 to 1.61 Å (O–H···O 171 to 177°)", "Se1 and Se4": "3 O at 1.67 to 1.80 Å and 1 Cs at 3.75 to 3.78 Å", "Se2 and Se3": "3 O at 1.65 to 1.78 Å [SeO₃ trigonal pyramid]", "O1, O2, O7 and O12": "1 H at 1.53 to 1.60 Å (bonded to another atom), 1 Se at 1.67 to 1.68 Å and 1 Cs at 3.07 to 3.34 Å", "O3 and O8": "1 H at 1.01 to 1.02 Å, 1 Se at 1.79 to 1.80 Å and 1 Cs at 3.10 to 3.31 Å", "O4, O9 and O11": "1 H at 1.01 to 1.03 Å, 1 Se at 1.77 to 1.78 Å and 3 Cs at 3.22 to 3.77 Å", "O5": "1 H at 1.01 Å, 1 Se at 1.77 Å and 2 Cs at 3.24 and 3.29 Å", "O6": "1 H at 1.61 Å (bonded to another atom), 1 Se at 1.66 Å and 3 Cs (1 at 3.32, 1 at 3.62 and 1 at 3.66 Å)", "O10": "1 H at 1.58 Å (bonded to another atom), 1 Se at 1.65 Å and 2 Cs at 3.24 and 3.26 Å"}, "lowest_mixture_of_other_formulas": [{"formula": "H2SeO3", "space_group": "P2_12_12_1", "share_of_atoms": 0.5, "formation_energy_eV_per_atom": -0.882, "structure_is_from": "the Materials Project"}, {"formula": "CsHSeO3", "space_group": "P-1", "share_of_atoms": 0.5, "formation_energy_eV_per_atom": -1.287, "structure_is_from": "OQMD"}], "energy_above_that_mixture_meV_per_atom": -18}, "measured": ["Measured on CsH3(SeO3)2 (P-1): optical gap 4.77 eV (single crystal, 293 K, optical absorption edge)."], "notes_on_the_results": {"notes": ["No moments survive from a start with parallel spins.", "The band gap is direct, at the zone-boundary point k = (0.5, 0, 0). Here k is in the reciprocal axes of the conventional cell."]}, "run_times": {"relaxation_and_ground_state": ["The learned potential PET-MAD, first guess at the structure, which DFT may not use (24 atoms): 21 s on 4 vCPUs (AMD EPYC).", "r²SCAN single point, 2 runs (24 atoms): 17 s (32 k-points, spin-polarised) and 32 s (120 k-points) on 16 vCPUs (Intel Xeon).", "r²SCAN relaxation (24 atoms, 32 k-points, 8 steps): 33 s on 16 vCPUs (Intel Xeon).", "r²SCAN single point with band energies, 3 runs (24 atoms, 32 k-points): from 16 s (bands at 15 k-points) to 36 s (bands at 134 k-points) on 16 vCPUs (Intel Xeon), summing to 71 s.", "Together these used 42 vCPU-minutes."]}}